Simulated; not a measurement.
{"formula": "Li2PbF6", "space_group": "P-31m", "property": "effective masses", "method": {"name": "r²SCAN without spin–orbit coupling or phonons, as the bare bands' conductivity masses, averaged over each edge's carriers at 300 K", "program": "The DFT code and BoltzTraP2 26.3.1", "known_error": "We have no test on bands as narrow as its holes', whose masses depend strongly on the functional, and whose real carriers often hop as small polarons, while in our tests the electrons' masses of 12 semiconductors were 8% off HSE06's."}, "notes": ["A carrier's mass is the harmonic mean over directions.", "The distance to the next band is the least at one k-point, among the states within 0.1 eV of the edge.", "The remaining notes are on the crystal's structure and ground state.", "The gap of a halide in r²SCAN is typically 25 to 35% too narrow, by our tests."], "caution": "The crystal's structure or ground state is in some doubt; see the notes after the results.", "values": {"electron_mass_mₑ": 0.93, "electron_masses_by_direction_mₑ": {"in the ab plane": 0.96, "along c": 0.89}, "electron_density_of_states_mass_mₑ": 0.9, "effective_density_of_conduction_states_at_300_K_per_cm3": 2.2e+19, "conduction_bottom_at": "Γ", "distance_to_the_next_conduction_band_eV": "over 5", "hole_mass_mₑ": 8.2, "hole_masses_by_direction_mₑ": {"in the ab plane": 13, "along c": 4.8}, "hole_density_of_states_mass_mₑ": 15, "effective_density_of_valence_states_at_300_K_per_cm3": 1.5e+21, "valence_top_at": "M", "distance_to_the_next_valence_band_eV": 0.0}, "structure": {"cell": {"a": 5, "c": 4.667}, "sites": [["Li", "2c", "1/3", "2/3", 0], ["Pb", "1b", 0, 0, 0.5], ["F", "6k", 0.338, 0, 0.2392]], "relaxed_in": "r²SCAN", "starting_structure": "a calculated one, made by putting other elements into a structure from the Materials Project or the Crystallography Open Database and relaxing it with the learned potential PET-OMat"}, "ground_state": {"method": "r²SCAN", "program": "dft", "energy_above_hull_meV_per_atom": 0, "magnetic_order": "none"}, "notes_on_the_results": {"notes": ["Electrons, whose edge lies at Γ: 0.96 mₑ in the ab plane and 0.89 along c, with a harmonic mean of 0.93. Their density-of-states mass, with all bands and valleys, is 0.90 mₑ. At the edge's own wavevector, the next band lies 7.42 eV higher. Among the states within 0.1 eV of the edge, that vertical distance falls to about 7.07 eV.", "The remaining notes are on the crystal's structure and ground state.", "Learned potentials relaxed some other structures of this formula and put them higher, and DFT didn't calculate them, so one may still be lower."]}, "run_times": {"this_property": ["r²SCAN single point with band energies, 2 runs (9 atoms, 96 k-points): 7 s (bands at 70 k-points) and 7 s (bands at 100 k-points) on 4 vCPUs (Intel Xeon).", "r²SCAN single point with band energies, 3 runs (9 atoms, 96 k-points): from 5 s (bands at 320 k-points) to 9 s (bands at 291 k-points) on 16 vCPUs, summing to 20 s.", "BoltzTraP2, band interpolation and Boltzmann transport (9 atoms, 7 bands, 421 irreducible k-points): 13 s on 4 vCPUs (AMD EPYC).", "Together these used 7.1 vCPU-minutes."]}}